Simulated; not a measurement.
{"formula": "Bi2Cu5B4O14", "space_group": "P-1", "property": "lattice thermal conductivity", "of": {"temperature_K": 600}, "method": {"name": "the phonons' Boltzmann equation with three-phonon, four-phonon and isotope scattering but none by spins, and wave-like tunnelling between branches, on forces from r²SCAN", "program": "The DFT code, phono3py 4.13 and FourPhonon 1.3, with our own scripts for the force constants", "known_error": "In our tests near 300 K, some in PBEsol, crystals that were too anharmonic for this method or had imaginary modes came out at 0.3 to 4 times the measured value."}, "notes": ["The crystal is taken as perfectly ordered, and any mixing of its elements on one kind of site, as in a solid solution, would usually lower the conductivity, and greatly if their masses differ widely.", "The forces are those of the ferrimagnetic state that was calculated, at 0 K. Heat that the spins carry is left out, and so is their scattering of phonons. That scattering would lower the lattice's part, above all where the spins are disordered. In our test at 300 K, MnF₂, MnO and MnTe, and NiO and Fe₂O₃ with a U, came out at 0.7 to 1.4 times their measured conductivities, but Cr₂O₃ at 3.4 times.", "An element's sites are numbered in the order in which the structure lists them.", "Wavevectors q are in the reciprocal axes of the conventional cell.", "The vibrations are calculated without spin–orbit coupling, which can shift them with such heavy atoms.", "The remaining notes are on the crystal's structure and ground state.", "r²SCAN binds monovalent Cu in oxides too weakly against divalent Cu and the metal, by about 0.1 eV for each Cu atom in our test against measurement. So it makes Cu₂O unstable against CuO and Cu, though the real one is stable.", "r²SCAN can choose the wrong magnetic order, or give one to a crystal that really has none."], "caution": "Some of these results are doubtful; see the notes after them.", "values": {"conductivity_W_per_m_K": null}, "structure": {"cell": {"a": 3.525, "b": 9.123, "c": 10.129, "alpha": 68.03, "beta": 81.93, "gamma": 83.18}, "sites": [["Bi", "2i", 0.0104, 0.3551, 0.3275], ["Cu", "1a", 0, 0, 0], ["Cu", "1e", 0.5, 0.5, 0], ["Cu", "1f", 0.5, 0, 0.5], ["Cu", "2i", 0.4494, 0.8216, 0.8475], ["B", "2i", 0.0124, 0.8663, 0.3087], ["B", "2i", 0.3672, 0.7053, 0.1683], ["O", "2i", 0.0663, 0.1273, 0.5585], ["O", "2i", 0.1023, 0.0116, 0.8086], ["O", "2i", 0.1454, 0.3431, 0.118], ["O", "2i", 0.215, 0.7298, 0.294], ["O", "2i", 0.3874, 0.8276, 0.0399], ["O", "2i", 0.4426, 0.8031, 0.6648], ["O", "2i", 0.4905, 0.5534, 0.178]], "relaxed_in": "r²SCAN", "starting_structure": "a calculated one from the Open Quantum Materials Database"}, "ground_state": {"method": "r²SCAN", "program": "dft", "energy_above_hull_meV_per_atom": 28, "magnetic_order": "ferrimagnetic"}, "notes_on_the_results": {"notes": ["The conductivity isn't settled, since the calculation gives its phonons a mean width of 8.6% of their frequencies, which is too wide for the method, whose limit is 8%. That width may be the method's error, since the crystal has stiff bonds, with phonons up to 1408 cm⁻¹, and where such bonds swing, as in a molecular ion, this method can overstate four-phonon scattering. Without four-phonon scattering, whose calculated rates are unsure once they are so high, the mean width would be 4.0%. The fitted force constants give no imaginary phonon.", "The solution itself came to 1.18 W/(m K), as a mean over directions. That and the figures below may be far off, and count as no values. In our tests, crystals that were too anharmonic mostly came out at 0.4 to 0.9 times their measured conductivities, but CuI at 4 times. The force constants were fitted to the forces in 142 randomly displaced supercells, with Born charges found by perturbation theory with PBEsol+U, on the crystal as relaxed in that, with a U of 7 eV on Cu.", "By direction, the solution came to 0.92 W/(m K) along a, 1.26 along b and 1.33 along c, and its principal values are 0.71, 1.14 and 1.71. The lowest lies 28° from a.", "The heat capacity is 3.02 MJ/(m³ K). In displacements as large as classical thermal motion's, the cubic forces are 20% of the harmonic ones. The strongest bonds set that figure, which says little of a loosely held atom. Over all the modes, most of which carry little heat, the phonons' widths are on average 8.6% of their frequencies, and would be 4.0% without four-phonon scattering. Four-phonon collisions make 41% of the scattering of those that carry the heat.", "Half of the heat is carried by phonons below 43 cm⁻¹, and nine tenths below 305, in a spectrum that reaches 1408 and whose widest gap runs from 1017 to 1194. Half is carried by free paths of over 5.6 nm, in modes that hold 0.60% of the heat capacity. Half is carried by phonons that are faster than 2.1 km/s, and half by those that live longer than 2.4 ps. These medians follow whichever modes still carry the heat, so more scattering can raise them. Those figures are of the mean over directions. In the worst one, half of the heat is carried by modes that hold 0.47% of the heat capacity, and the carriers' velocities have a median component that way of 1.3 km/s, and their lifetimes a median of 2.7 ps. In the best, those are 0.43%, 1.8 km/s and 2.3 ps.", "By frequency, in steps of 50 cm⁻¹ from zero, the shares of the heat are 56, 18, 6, 3, 4, 3, 2, 1, 2 and 1%, with 4% above 500. By branch, counted from the lowest at each wavevector, the first 6 carry 21, 24, 17, 3, 5 and 2%, and the other 69 together 29%.", "These are the 8 modes with the largest shares of the heat on this mesh of 275 wavevectors, each with its number of equivalent wavevectors, its frequency, speed and lifetime, and their joint share: branch 3 at q = (1/11, 0, 0), ×2, 33 cm⁻¹, 3.8 km/s, 9.0 ps, 4.8%; branch 2 at q = (0, 1/5, 0), ×2, 28 cm⁻¹, 3.5 km/s, 7.9 ps, 2.9%; branch 2 at q = (1/11, 0, 1/5), ×2, 27 cm⁻¹, 2.6 km/s, 14 ps, 2.8%; branch 2 at q = (0, 0, 1/5), ×2, 24 cm⁻¹, 3.4 km/s, 7.8 ps, 2.4%; branch 2 at q = (1/11, 0, 0), ×2, 22 cm⁻¹, 2.7 km/s, 9.2 ps, 2.4%; branch 1 at q = (1/11, 0, 0), ×2, 19 cm⁻¹, 2.7 km/s, 8.6 ps, 2.3%; branch 1 at q = (1/11, 1/5, 1/5), ×2, 22 cm⁻¹, 2.2 km/s, 14 ps, 2.0%; branch 2 at q = (1/11, 1/5, 1/5), ×2, 27 cm⁻¹, 3.0 km/s, 7.6 ps, 2.0%. The modes nearest Γ also stand for the longer waves that the mesh misses, so their shares, and those of the lowest frequencies, depend on the mesh. The four-phonon rates are sampled at random, so the lifetime and share of a mode that is scattered mostly that way can be far off.", "It would be 47% higher without four-phonon scattering, the same with one isotope of each element, and the same by relaxation times. Tunnelling between modes gives 51% of it, or 0.60 W/(m K), which is left out of the shares of the heat above. Our own correction for the longest sound waves, which phono3py's mesh samples poorly, gives 8% of the conductivity. In grains of 100 nm, whose walls scatter every phonon, it is 1.12 W/(m K), or 95% as much. That includes 0.60 W/(m K) of tunnelling, which was calculated again with the walls' scattering added to the modes' widths. Of the heat in those grains, tunnelling aside, half is carried below 48 cm⁻¹ and nine tenths below 333, and the lowest three branches carry 57%. With tunnelling, the conductivity within such a grain is 0.85 W/(m K) along a, 1.19 along b and 1.28 along c. Tunnelling isn't calculated again for the mean values without four-phonon scattering and with one isotope of each element, but is held at 0.60 W/(m K).", "By the fitted force constants, the lowest optical mode at Γ is 50 cm⁻¹, moving the atoms mostly along a, with 81% of its kinetic energy on Bi and 11% on Cu (11% on Cu4); and the lowest mode of the waves that double the cell, at q = (0, 1/2, 1/2), is 19 cm⁻¹, moving the atoms mostly along a, with 59% of its kinetic energy on Bi, 25% on Cu and 16% on O. Under 40 cm⁻¹ the fit can be off by tens of cm⁻¹, and can hide a weak instability. A mode can be low because its atoms are heavy, so these shares needn't show which atom is held most loosely.", "At 600 K its phonons are strongly damped. Heat then also shifts their frequencies, which is left out, and can change the value by a third or more. The widths and the four-phonon share may be too high, and the conductivity too low, since the crystal has stiff bonds, with phonons up to 1408 cm⁻¹, and where such bonds swing, as in a molecular ion, this method can overstate four-phonon scattering.", "A separate calculation of its harmonic spectrum, by frozen waves, found no imaginary mode at its own wavevectors.", "The remaining notes are on the crystal's structure and ground state.", "The crystal's relaxation began in space group P1 with 25 atoms in the primitive cell, and ended within 0.03 Å of the higher symmetry of space group P-1.", "Without a U, the gap in r²SCAN of a compound with moments on an open d shell can be several times too narrow."]}, "run_times": {"this_property": ["Drawing of randomly displaced supercells: 5 s on 4 vCPUs (AMD EPYC).", "r²SCAN single point, 146 runs (spin-polarised): from 17 s (75 atoms, 5 k-points) to 2.9 min (125 atoms, 18 k-points) on 16 vCPUs, summing to 1.9 h.", "PBEsol+U single point, 3 runs (25 atoms, spin-polarised): from 17 s (42 k-points) to 28 s (144 k-points) on 16 vCPUs (AMD EPYC), summing to 62 s.", "PBEsol+U search for the lowest filling of the orbitals (25 atoms, 12 k-points, spin-polarised, light settings): 40 s on 4 vCPUs (AMD EPYC).", "PBEsol+U relaxation (25 atoms, 42 k-points, spin-polarised, 9 steps): 42 s on 16 vCPUs (AMD EPYC).", "PBEsol+U single point with band energies, 2 runs (25 atoms, 144 k-points, spin-polarised): 27 s (bands at 30 k-points) and 44 s (bands at 132 k-points) on 16 vCPUs (AMD EPYC).", "PBEsol+U DFPT permittivity and Born charges with their ground state (25 atoms, 60 k-points, further k-points of its own for the field's response, spin-polarised): 3.0 min on 16 vCPUs (AMD EPYC).", "phono3py and FourPhonon, phonon Boltzmann transport with three-phonon scattering and randomly sampled four-phonon processes, after a fit of force constants to given forces (25 atoms, 275 three-phonon q-points): 31 min on 16 vCPUs (AMD EPYC).", "Together these used 41 vCPU-hours."]}}